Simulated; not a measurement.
{"material": "amorphous Sb₄₂Se₅₈", "family": "selector and phase-change alloys", "design": {"base": "Se", "second": "Sb", "second_percent": 42, "third": null, "third_percent": 0, "fourth": null, "fourth_percent": 0}, "nominal_atomic_percent": {"Sb": 42.0, "Se": 58.0}, "method": "One cell of this glass, which learned potentials quenched from the melt and DFT then relaxed. One cell's values scatter about the glass's. The melts were cooled under a load, which was chosen to bring six trial glasses near their measured densities. So fast a quench leaves more disorder than a real glass has, and the composition may really crystallise or unmix. VASP then calculated the cells in r²SCAN+rVV10 at one k-point, without spin. A cell counts as relaxed if no force is over 0.15 eV/Å. A learned potential proposes how the ions follow a strain or a field, and directions in which it slides are pinned. That can leave one cell's modulus a fifth too high. The moduli are Voigt's averages, an upper bound. Neighbours are counted within 0.4 Å of the sum of their covalent radii but not across four-membered rings, and their means are over the atoms. The mean bond length averages each kind of bond's median. The formation energy is from the elements' crystals and molecules, whose runs had their own cutoff and k-meshes, with no correction. The electrons' responses are plain r²SCAN's. The spectrum is of independent electrons on a finer mesh, with the empty bands raised by HSE06's shift. Tauc's line is fitted where α is 100,000 to 400,000 per cm. The index is at 1550 nm, from that spectrum alone. The index leaves out the defects' absorption, below the Tauc gap or under 0.25 eV in r²SCAN. A nearly gapless cell's index can be a fifth from the others'.", "check_against_measurements": {"summary": "Against measurements on chalcogenide films and glasses, this method's mean error, and its root-mean-square error in a change, were: density 3% low and 4% (32 cases, and 1 with no value); Young's modulus 14% low and 20% (32 cases); index 7% high and 11% (18 cases); dielectric constant κ 4% high and 24% (8 cases, and 2 with no value); Tauc gap 22% low and 29% (27 cases). Over amorphous materials of all sorts, they were 1% high and 2% for 50 bond lengths, and 1% high and 13% for 53 coordination numbers. Between like materials the Tauc gap did no better than predicting no change. There were too few cases to judge dielectric constant κ. No formation energy or thermal conductivity was compared.", "properties": {"density": {"bar": "met", "least_change_taken_as_resolved": "10%"}, "Young's modulus": {"bar": "missed, with an error in a change of 20%, against a bar of 13% and 44% for predicting no change", "least_change_taken_as_resolved": "22%"}, "refractive index": {"bar": "missed, with an error in a change of 11%, against a bar of 3.5% and 22% for predicting no change", "least_change_taken_as_resolved": "13%"}, "mean bond length": {"bar": "missed, with an error in a change of 2.7% among films, against a bar of 2% and 22% for predicting no change", "least_change_taken_as_resolved": "4%"}, "mean coordination number": {"bar": "missed, with an error in a change of 13% (15% among films), against a bar of 10% and 69% for predicting no change", "least_change_taken_as_resolved": "17%"}}, "failed": {"Tauc gap, between like materials": "an error in a change of 29%, against a bar of 9% and 24% for predicting no change"}}, "atoms_in_the_cell": {"Sb": 42, "Se": 58}, "density_g_per_cm3": 5.232, "youngs_modulus_gpa": 19.662, "mean_coordination": 2.58, "mean_bond_length_angstrom": 2.65, "formation_energy_ev_per_atom": -0.17, "static_dielectric_constant": 27.889, "refractive_index": 3.495, "tauc_gap_ev": 1.184, "bulk_modulus_gpa": 16.958, "shear_modulus_gpa": 7.523, "electronic_dielectric_constant": 11.531, "hse06_gap_between_levels_at_gamma_ev": 0.947, "failures": [], "structure_from_the_learned_potential": {"cubic_cell_side_angstrom": 14.465, "positions_angstrom": {"Sb": [[3.167, 10.164, 6.014], [13.571, 13.482, 13.364], [9.773, 3.708, 2.282], [1.215, 13.582, 9.776], [8.901, 12.473, 14.063], [12.629, 3.206, 14.044], [7.511, 8.221, 1.449], [7.185, 6.918, 12.497], [10.94, 1.526, 6.899], [9.779, 5.926, 6.184], [8.096, 1.722, 9.717], [4.504, 7.213, 3.145], [10.418, 11.049, 3.667], [4.804, 11.67, 9.54], [12.475, 10.452, 14.431], [2.71, 6.269, 12.396], [6.298, 10.31, 12.942], [12.564, 0.15, 3.359], [7.059, 0.745, 1.89], [7.643, 13.276, 4.892], [9.5, 5.999, 9.663], [13.187, 4.788, 6.536], [13.799, 4.186, 2.853], [1.189, 9.592, 2.548], [6.081, 4.772, 5.713], [1.409, 7.109, 4.266], [3.063, 3.329, 9.095], [4.742, 2.226, 11.381], [14.284, 7.318, 14.352], [2.566, 4.815, 6.06], [5.268, 0.954, 7.129], [6.936, 9.755, 6.638], [2.026, 3.159, 0.033], [12.946, 11.014, 10.416], [8.851, 3.297, 13.103], [11.061, 10.337, 7.279], [3.042, 7.913, 8.811], [2.141, 0.141, 2.659], [14.094, 12.027, 5.457], [4.276, 13.651, 13.886], [11.694, 1.252, 10.679], [13.879, 6.511, 10.376]], "Se": [[7.717, 2.608, 3.554], [12.983, 8.621, 1.84], [3.761, 1.799, 1.429], [7.714, 10.738, 4.215], [4.595, 6.838, 6.322], [5.539, 12.002, 6.776], [1.673, 5.292, 1.545], [11.0, 8.934, 5.097], [11.203, 3.786, 11.815], [2.317, 11.316, 8.884], [5.487, 13.961, 3.519], [2.241, 12.781, 0.793], [12.082, 5.388, 0.8], [0.538, 5.776, 8.142], [0.71, 4.674, 11.797], [12.832, 2.299, 8.6], [8.724, 10.521, 8.328], [5.087, 7.847, 0.604], [9.314, 3.542, 7.303], [9.12, 13.735, 2.667], [3.969, 11.407, 12.433], [14.037, 0.166, 5.483], [6.675, 11.617, 0.708], [7.8, 6.634, 7.737], [7.969, 11.836, 11.672], [2.76, 0.95, 7.635], [8.647, 6.319, 0.088], [1.768, 9.124, 0.101], [0.604, 11.851, 11.9], [5.931, 0.222, 9.574], [7.056, 7.012, 3.755], [14.051, 1.084, 11.773], [9.514, 14.407, 8.468], [0.789, 8.931, 6.024], [13.305, 6.44, 4.314], [10.788, 12.551, 5.791], [4.146, 4.237, 13.375], [13.425, 12.122, 2.845], [5.301, 9.122, 9.625], [11.479, 12.577, 11.978], [9.938, 10.192, 0.369], [10.733, 1.724, 0.699], [4.144, 3.655, 4.368], [5.57, 3.476, 8.084], [4.112, 5.927, 10.189], [3.981, 9.785, 3.453], [11.374, 7.086, 7.97], [12.607, 8.655, 12.603], [13.392, 12.918, 8.644], [2.207, 12.418, 5.215], [2.863, 0.6, 12.165], [1.157, 8.422, 10.715], [8.47, 0.908, 12.197], [0.472, 3.23, 5.302], [9.094, 8.06, 11.144], [14.364, 1.255, 1.703], [7.354, 4.533, 11.293], [11.493, 3.197, 4.136]]}}, "structure_relaxed_by_dft": {"cubic_cell_side_angstrom": 14.544, "positions_angstrom": {"Sb": [[2.996, 10.311, 6.035], [13.538, 13.684, 13.308], [9.517, 4.279, 3.294], [1.162, 13.689, 10.028], [8.921, 12.54, 14.047], [12.902, 3.135, 13.917], [7.604, 8.235, 1.499], [7.197, 6.668, 12.569], [10.736, 1.457, 6.66], [10.047, 5.442, 5.996], [8.197, 1.663, 9.798], [4.558, 7.208, 3.322], [10.279, 10.621, 3.735], [4.664, 11.779, 9.588], [12.533, 10.267, 14.274], [3.087, 6.578, 12.468], [6.221, 10.414, 13.057], [12.638, 0.327, 2.954], [7.279, 0.95, 2.079], [7.941, 13.375, 4.919], [9.775, 6.248, 9.621], [13.402, 4.741, 6.752], [14.036, 4.138, 2.929], [0.853, 9.668, 2.382], [6.131, 4.793, 5.83], [1.333, 7.415, 4.221], [3.008, 3.346, 8.619], [4.844, 2.326, 11.626], [14.252, 7.013, 0.034], [2.548, 4.903, 6.077], [5.562, 0.995, 7.312], [7.038, 9.812, 6.753], [2.212, 3.279, 14.536], [12.508, 11.019, 10.127], [9.275, 3.235, 13.263], [11.147, 10.22, 7.433], [2.897, 7.998, 8.865], [2.347, 0.317, 2.674], [14.009, 12.142, 5.058], [4.345, 13.884, 13.917], [11.809, 0.369, 10.122], [13.802, 6.8, 10.479]], "Se": [[7.802, 2.51, 4.128], [12.855, 8.752, 1.883], [3.991, 1.891, 1.358], [7.589, 10.834, 4.28], [4.682, 6.919, 6.33], [5.577, 12.023, 6.946], [1.758, 5.209, 1.763], [10.6, 8.594, 5.227], [11.362, 4.199, 12.08], [2.189, 11.482, 8.878], [5.699, 14.162, 3.597], [2.597, 12.869, 1.05], [12.224, 5.013, 1.129], [0.634, 5.671, 8.468], [0.816, 5.319, 12.453], [12.448, 2.38, 8.427], [8.826, 10.653, 8.439], [5.161, 8.063, 0.753], [9.078, 3.383, 7.267], [9.248, 13.838, 2.66], [3.923, 11.532, 12.612], [13.886, 0.191, 5.261], [6.737, 11.72, 0.714], [8.25, 6.709, 7.523], [7.807, 12.028, 11.738], [3.032, 0.936, 7.332], [8.668, 6.255, 0.13], [1.556, 9.03, 14.528], [0.672, 12.141, 12.021], [5.939, 0.298, 9.883], [7.14, 7.094, 3.821], [13.914, 1.128, 11.625], [9.351, 14.351, 8.39], [0.628, 9.051, 6.109], [13.456, 6.383, 4.353], [10.781, 12.394, 5.578], [4.353, 4.497, 13.587], [13.355, 12.375, 2.479], [5.116, 9.226, 9.781], [11.45, 12.638, 11.94], [9.968, 10.188, 14.538], [11.257, 1.342, 0.16], [4.215, 3.66, 4.496], [5.642, 3.536, 8.237], [4.012, 5.926, 10.087], [3.835, 9.739, 3.562], [11.799, 7.655, 8.6], [12.449, 8.07, 12.844], [13.356, 13.057, 8.694], [2.061, 12.551, 5.134], [2.845, 0.791, 12.308], [1.035, 8.697, 10.668], [9.237, 0.915, 12.04], [0.562, 3.086, 5.756], [8.789, 8.126, 11.093], [0.17, 1.336, 1.481], [7.666, 4.388, 11.383], [11.633, 3.125, 4.33]]}}, "run_times": ["melt and quench on a learned NEP in LAMMPS, and an anneal on PET-MAD-S 1.6, 6 runs (100 atoms): 662 to 913 s each on 4 vCPUs (Intel Xeon).", "r²SCAN+rVV10 relaxation in VASP, 5 runs (100 atoms): 986 to 2,058 s each on 16 vCPUs (AMD EPYC, Intel Xeon).", "r²SCAN response to a field in VASP, 4 runs (100 atoms): 1,346 to 2,521 s each on 16 vCPUs (AMD EPYC, Intel Xeon).", "r²SCAN+rVV10 force constants in VASP, 4 runs (100 atoms): 414 to 685 s each on 16 vCPUs (AMD EPYC, Intel Xeon).", "r²SCAN+rVV10 elastic constants in VASP, 5 runs (100 atoms): 738 to 997 s each on 16 vCPUs (AMD EPYC, Intel Xeon).", "HSE06 levels in VASP, 4 runs (100 atoms): 168 to 626 s each on 16 vCPUs (AMD EPYC, Intel Xeon).", "r²SCAN optical spectrum in VASP, 4 runs (100 atoms): 338 to 1,038 s each on 16 vCPUs (AMD EPYC, Intel Xeon)."]}